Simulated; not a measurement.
{"guest": "Ti", "face": "Mo₃Si(110)", "about": "Ti in place of Mo, from the face inwards. That bears on whether it gathers at the face of a growing film of Mo3Si, or is buried in it. The face was cut from the crystal with a = 4.89 Å, with Si outermost.", "method": "Plane-wave PAW DFT in VASP 6.6.1, with its usual datasets at 450 eV. rev-vdW-DF2 made the structures, from the proposals of the learned potential PET-MAD. RPBE, BEEF-vdW and r²SCAN+rVV10 are single points on those, with all lengths scaled to each one's own lattice. The face is an ideal one, in a small cell with no other defect, and energies are electronic unless they say otherwise. The slab is Mo36Si16, 10.1 Å thick with its lowest 16 atoms held, in a cell of 0.68 nm² by 23.9 Å. Its k-mesh is 3×3 for structures and 4×4 shifted for energies, which are extrapolated from a Gaussian smearing of 0.2 eV, and have a dipole correction. The slab's runs have no spin, and each state was tested for a magnet from one start in rev-vdW-DF2. Against rev-vdW-DF2's, lengths are +0.8% in RPBE, +0.4% in BEEF-vdW, -0.2% in r²SCAN+rVV10. The guest is counted from solid Ti, and the atom that it replaces from solid Mo, which needn't be in equilibrium with this compound.", "search": "One Mo atom was replaced in each of 4 of its planes. At each site, PET-MAD relaxed 32 starts up to 1.5 Å off the site, and DFT the lowest one or two that stayed within 2.4 Å of it and left the other atoms on theirs. Any structure in which whole planes of the film had slid was set aside, even if lower, since these values are for the unfaulted film. The guest may be lower between the atoms, on top of the face, or where a neighbour has filled the site, none of which is sought here, and nor is any barrier.", "known_errors": ["Our check against measurements, mostly quoted ones, had only lone atoms in pure metals, with no halogen and only two on a lattice site. It added the interstitials' zero-point energies. For the deepest H's energy against the enthalpy of solution in the bulk, in 14 cases (H), rev-vdW-DF2 was off by a mean 0.11 eV (24% of their mean size), and by 21% in the changes between them, which met our mark. The first figure is 42% in RPBE, 52% in BEEF-vdW and 23% in r²SCAN+rVV10. For the face's state against the deepest, beside the enthalpy of segregation, in 15 cases (C, S, Si and H), rev-vdW-DF2 was off by a mean 0.29 eV (23% of their mean size), and by 56% in the changes between them, which missed our mark. The first figure is 25% in RPBE, 25% in BEEF-vdW and 30% in r²SCAN+rVV10. Those on a lattice site were off by 0.70 eV (50%) and 0.75 eV (79%), against measurements that we had marked beforehand as weak.", "In random samples, the differences between a case's states and tops moved by a mean 0.01 eV (1% of their mean size) and at most 0.10 eV, in 174 cases, with two more k-points each way in rev-vdW-DF2. Lone atoms' formation energies then moved by a mean 0.01 eV (1% of their mean size) and at most 0.14 eV, in 171 cases. The Bader charges' grid wasn't tested.", "Our DFT code, a second code with its own datasets, differed on the energies between states and tops by a mean 0.02 eV (1% of their mean size) and at most 0.14 eV, in 122 cases, and in r²SCAN+rVV10 by a mean 0.02 eV (1% of their mean size) and at most 0.15 eV, in 122 cases. It didn't repeat the formation energies.", "On lattice sites, a larger slab moved those differences in rev-vdW-DF2 by a mean 0.11 eV (13% of their mean size) and at most 0.53 eV, in 18 cases, and the formation energies by a mean 0.09 eV (5% of their mean size) and at most 0.59 eV, in 20 cases.", "Between the atoms, a larger slab moved those differences in rev-vdW-DF2 by a mean 0.08 eV (4% of their mean size) and at most 0.37 eV, in 9 cases, and the formation energies by a mean 0.05 eV (4% of their mean size) and at most 0.20 eV, in 9 cases.", "With three times the starts, on the same potential, 1 of 119 states and 1 of 15 tops were new or over 0.05 eV lower."], "sites": [{"site_under_the_outermost_atoms_Å": 0.6, "the_guest_lies": "in the site", "formation_energy_eV": {"rev-vdW-DF2": -1.11, "RPBE": -1.02, "BEEF-vdW": -1.03, "r²SCAN+rVV10": -1.16, "range": "0.14 eV, 13% of their mean size", "signs": "agree"}, "energy_over_that_at_4.1_Å_eV": {"rev-vdW-DF2": -0.26, "RPBE": -0.27, "BEEF-vdW": -0.25, "r²SCAN+rVV10": -0.3, "range": "0.05 eV, 19% of their mean size", "signs": "agree"}, "in_rev-vdW-DF2": {"move_off_the_site_Å": 0.08, "height_over_the_clean_face's_outermost_atoms_Å": -0.49, "nearest_neighbours_Å": {"Mo": [2.56, 2.96, 2.96, 3.08, 3.08, 3.09, 3.09], "Si": [2.63, 2.63, 2.7, 2.83]}, "bader_charge_e": 1.17, "largest_move_of_a_film_atom_Å": 0.04, "it_and_its_neighbours_Å": "Ti 0.00 0.00 -0.49; Mo -1.42 1.01 -2.36; Si 2.00 1.63 0.00; Si -0.87 -2.43 0.00; Si -2.16 1.53 0.02; Si 0.61 -0.43 -3.22; Mo 2.74 -0.43 -1.52; Mo 1.32 -2.44 -1.52; Mo 1.23 2.09 -2.37; Mo -1.56 -1.86 -2.37; Mo -2.96 -0.88 -0.57; Mo -0.16 3.09 -0.57"}}, {"site_under_the_outermost_atoms_Å": 1.5, "the_guest_lies": "in the site", "formation_energy_eV": {"rev-vdW-DF2": -0.82, "RPBE": -0.71, "BEEF-vdW": -0.75, "r²SCAN+rVV10": -0.85, "range": "0.14 eV, 18% of their mean size", "signs": "agree"}, "energy_over_that_at_4.1_Å_eV": {"rev-vdW-DF2": 0.03, "RPBE": 0.04, "BEEF-vdW": 0.03, "r²SCAN+rVV10": 0.02, "range": "0.02 eV, of values near zero", "signs": "too near zero to tell"}, "in_rev-vdW-DF2": {"move_off_the_site_Å": 0.04, "height_over_the_clean_face's_outermost_atoms_Å": -1.49, "nearest_neighbours_Å": {"Mo": [2.43, 2.43, 2.97, 2.97, 3.0, 3.0, 3.09, 3.09], "Si": [2.64, 2.64, 2.71, 2.71]}, "bader_charge_e": 1.04, "largest_move_of_a_film_atom_Å": 0.03, "it_and_its_neighbours_Å": "Ti 0.00 0.00 -1.49; Mo -1.40 -1.99 -1.51; Mo 1.40 1.99 -1.51; Si 0.78 -2.04 0.00; Si -0.78 2.04 0.00; Si 2.10 0.01 -3.21; Si -2.10 -0.01 -3.21; Mo -2.78 0.46 -0.56; Mo 2.78 -0.46 -0.56; Mo 0.00 -1.50 -4.09; Mo 0.00 1.50 -4.09; Mo -1.50 2.56 -2.38; Mo 1.50 -2.56 -2.38"}}, {"site_under_the_outermost_atoms_Å": 2.4, "the_guest_lies": "in the site", "formation_energy_eV": {"rev-vdW-DF2": -0.68, "RPBE": -0.58, "BEEF-vdW": -0.61, "r²SCAN+rVV10": -0.69, "range": "0.11 eV, 17% of their mean size", "signs": "agree"}, "energy_over_that_at_4.1_Å_eV": {"rev-vdW-DF2": 0.17, "RPBE": 0.17, "BEEF-vdW": 0.16, "r²SCAN+rVV10": 0.18, "range": "0.02 eV, 12% of their mean size", "signs": "agree"}, "in_rev-vdW-DF2": {"move_off_the_site_Å": 0.03, "height_over_the_clean_face's_outermost_atoms_Å": -2.39, "nearest_neighbours_Å": {"Mo": [2.47, 2.51, 2.9, 2.9, 2.96, 2.96, 3.04, 3.04, 3.07, 3.07], "Si": [2.53, 2.63, 2.75, 2.75]}, "bader_charge_e": 1.07, "largest_move_of_a_film_atom_Å": 0.03, "it_and_its_neighbours_Å": "Ti 0.00 0.00 -2.39; Mo -1.47 1.04 -4.08; Mo 1.40 -0.99 -0.56; Si -0.70 0.50 -0.01; Si 2.04 -1.44 -3.22; Si -2.19 -1.44 -3.23; Si 0.63 2.54 -3.23; Mo -0.15 -2.89 -2.38; Mo 2.68 1.10 -2.38; Mo -0.07 -1.45 -4.97; Mo 1.35 0.55 -4.97; Mo -1.55 -1.89 -0.58; Mo 1.26 2.10 -0.58; Mo -2.90 0.55 -1.53; Mo -1.49 2.55 -1.53"}}, {"site_under_the_outermost_atoms_Å": 4.1, "the_guest_lies": "in the site", "formation_energy_eV": {"rev-vdW-DF2": -0.85, "RPBE": -0.75, "BEEF-vdW": -0.77, "r²SCAN+rVV10": -0.87, "range": "0.12 eV, 15% of their mean size", "signs": "agree"}, "in_rev-vdW-DF2": {"move_off_the_site_Å": 0.02, "height_over_the_clean_face's_outermost_atoms_Å": -4.09, "nearest_neighbours_Å": {"Mo": [2.41, 2.48, 2.98, 2.98, 2.99, 2.99, 2.99, 2.99, 3.01, 3.01], "Si": [2.72, 2.72, 2.72, 2.75]}, "bader_charge_e": 1.06, "largest_move_of_a_film_atom_Å": 0.04, "it_and_its_neighbours_Å": "Ti 0.00 0.00 -4.09; Mo -1.38 0.98 -5.81; Mo 1.48 -1.04 -2.39; Si -2.10 1.49 -3.24; Si -0.70 -2.48 -3.24; Si 2.10 1.49 -3.24; Si 0.71 -0.50 -6.70; Mo -1.43 -0.49 -1.53; Mo -0.01 1.51 -1.53; Mo 1.39 2.01 -5.82; Mo -1.43 -1.98 -5.82; Mo -2.82 -0.99 -4.10; Mo -0.01 2.99 -4.10; Mo 1.42 -2.50 -4.98; Mo 2.83 -0.50 -4.98"}}], "run_times": ["rev-vdW-DF2 single points on a crystal at several volumes in VASP, 3 runs (1 to 8 atoms): 353 to 710 s each on 16 vCPUs (AMD EPYC).", "RPBE single points on a crystal at several volumes in VASP, 3 runs (1 to 8 atoms): 25 to 120 s each on 16 vCPUs (AMD EPYC).", "BEEF-vdW single points on a crystal at several volumes in VASP, 3 runs (1 to 8 atoms): 420 to 542 s each on 16 vCPUs (AMD EPYC, Intel Xeon).", "r²SCAN+rVV10 single points on a crystal at several volumes in VASP, 3 runs (1 to 8 atoms): 94 to 455 s each on 16 vCPUs (AMD EPYC).", "a search with the learned potential PET-MAD, 5 runs (52 atoms): 33 to 44 s each on 16 vCPUs (AMD EPYC).", "rev-vdW-DF2 relaxation of a slab in VASP, with the learned potential PET-MAD choosing the steps, 6 runs (52 atoms): 652 to 1,170 s each on 16 vCPUs (AMD EPYC, Intel Xeon).", "rev-vdW-DF2 single point on a slab in VASP, with Bader's charges by critic2, 5 runs (52 atoms): 516 to 1,141 s each on 16 vCPUs (AMD EPYC).", "RPBE, BEEF-vdW and r²SCAN+rVV10 single points on a slab in VASP, 5 runs (52 atoms): 2,684 to 5,072 s each on 16 vCPUs (AMD EPYC, Intel Xeon).", "rev-vdW-DF2 test for spin in VASP, 5 runs (52 atoms): 1,137 to 2,077 s each on 16 vCPUs (AMD EPYC, Intel Xeon)."]}